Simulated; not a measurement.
{"material": "amorphous SiO₂/largely crystalline HfO₂ with an oxide layer of 50% P and 50% Zr", "family": "dipole layers between amorphous silica and largely crystalline hafnia", "design": {"dopant": "Zr", "codopant": "P", "share": 50}, "added_cations_1e14_per_cm2": {"P": 3.63, "Zr": 3.63}, "method": "Learned potentials made this structure. NEP89 quenched the two films, and PET-MAD relaxed them, and then, with every mass set to 25 u, melted the middle of the stack at 5000 K, held it at 3200 K for 4.5 ps, cooled it to 1400 K in 9 ps and then to 100 K, and relaxed it. r²SCAN at 500 eV (PAW, Γ point, dipole correction) then relaxed it for up to 12 steps, towards 0.12 eV/Å. Atoms tagged 0 stayed where the potentials put them, and those tagged 2 moved as one body. The undoped stacks' and crystalline oxides' values were calculated beforehand in the DFT code, with the same PAW files. A threshold shift is the vacuum step of a blank, which is the same stack with a layer of HfO₂, less this stack's. In trials with P alone, no chain of bonds joined the silica to the hafnia in 3 of 16 cells. The shift of such a cell is that of two separate faces with the oxide between them, and not of a bonded gate stack.", "check_against_measurements": "This method missed its check: for six elements, differences between mean shifts were 0.32 V off, where 0.25 was allowed and predicting no change gives 0.44. That supports a large change's direction, and not its size. The other quantities are unchecked. No measured shift was compared for P. No measured shift was compared for Zr.", "limits": "There is no silicon channel, gate metal or fixed charge, and the layer was put at the interface by hand. The potentials have no explicit long-range electrostatics. PET-MAD's energies favour large dipoles more than r²SCAN's do, so it probably exaggerates differences between layers. The slab's free faces can set its gap. The melt's height is fixed by an assumed volume for each oxide, which the added thickness mostly repeats.", "note": "This is one small glass. Its step scatters from glass to glass by 0.6 to 1.2 V, depending on the layer, so only the mean of many is a prediction. A state's shares are as the DFT code divides it among the atoms, and another division would give other shares.", "zero_of_the_shifts": "The blank only adds HfO₂ to HfO₂, which should shift nothing, yet its vacuum step lies 0.26 ± 0.05 V from that of the stack with no layer, for an unknown cause. So the zero of these shifts is unsure by about that much, and those from the blank were mostly more negative than the measured ones.", "threshold_shift_of_all_cells_V": {"mean": -0.347, "standard_error": 0.082, "cells": 127, "mean_from_the_stack_with_no_layer": -0.082}, "r2SCAN": {"vacuum_step_hafnia_less_silica_eV": -2.557, "slab_gap_eV": 3.55, "highest_filled_state_shares": {"O": 0.96, "Si": 0.03, "Hf": 0.0, "P": 0.0, "Zr": 0.01}, "lowest_empty_state_shares": {"O": 0.4, "Si": 0.0, "Hf": 0.59, "P": 0.0, "Zr": 0.0}, "threshold_shift_V": 0.613, "largest_force_left_eV_per_angstrom": 0.066, "dopants": {"P": {"effective_coordination_number": 3.94, "oxygen_bond_angstrom": 1.538, "share_of_its_oxygens_on_Si": 0.13, "share_of_its_oxygens_on_Hf": 0.53}, "Zr": {"effective_coordination_number": 5.55, "oxygen_bond_angstrom": 2.082, "share_of_its_oxygens_on_Si": 0.39, "share_of_its_oxygens_on_Hf": 0.33}}, "Si_O_Si_bridges": 44, "oxygens_on_one_Si": 8, "O_O_bonds": 0}, "structure_from_the_learned_potentials": {"cell_angstrom": [10.5, 10.5, 30.0], "elements": "O O O O O Si Si O Si Si Si Si O O O O O O Si O O O Si O Si Si O Si Si O O O O O O Si O O O O Si O O O O Si Si Si O O O Si Si Si O O O O O O O Si O O O Si O O Si Si O O Hf Hf O Hf Hf O Hf O O O O O Hf O O O O Hf O O Hf Hf Hf Hf Hf O Hf O O Hf Hf O O O O O O O O Hf O O Hf O Hf O O O O O Hf O O Hf O O O O O Hf O O O O Hf O Hf O O O Hf O O P O O O P O O P O O Zr Zr O O O O O Zr O O O O O P Zr", "tags": "11100010101011010011110001001100010111001110101101010011110111000111000021212112221112111112212111112221211122222222222121111112212221112112122211111111111111111111111111", "positions_angstrom": [[7.239, 0.848, 9.626], [1.066, 8.013, 9.645], [9.218, 9.38, 13.522], [3.056, 2.138, 5.479], [9.836, 2.84, 7.771], [6.588, 8.017, 8.728], [9.173, 6.252, 12.299], [6.633, 6.939, 7.524], [2.682, 8.256, 9.482], [5.746, 5.693, 7.036], [4.978, 4.712, 13.281], [9.728, 3.36, 6.217], [8.948, 9.976, 10.902], [2.58, 3.075, 14.655], [7.892, 8.933, 8.573], [2.863, 0.74, 10.967], [4.562, 0.267, 6.646], [6.863, 2.815, 7.711], [6.223, 7.074, 11.86], [1.491, 2.618, 12.138], [6.255, 3.997, 13.921], [6.304, 7.495, 10.27], [1.737, 2.535, 6.312], [1.404, 1.349, 7.388], [3.181, 6.99, 6.891], [0.57, 6.5, 10.043], [0.522, 5.616, 8.72], [4.098, 9.515, 7.512], [9.557, 0.018, 12.335], [3.678, 9.845, 13.127], [2.936, 9.624, 8.664], [5.341, 8.984, 8.402], [10.031, 4.957, 6.342], [0.655, 0.062, 12.048], [1.696, 6.51, 6.49], [1.38, 1.274, 11.247], [3.462, 8.604, 10.871], [2.676, 7.449, 13.389], [3.284, 7.019, 8.526], [5.412, 4.876, 8.397], [3.843, 10.086, 11.514], [0.581, 1.651, 9.885], [5.523, 5.639, 12.033], [1.871, 3.975, 7.081], [3.913, 3.721, 12.488], [6.883, 3.196, 6.117], [1.58, 6.464, 12.722], [2.449, 3.458, 13.108], [3.531, 8.483, 6.39], [1.66, 4.953, 13.352], [0.426, 2.668, 5.356], [3.989, 8.374, 13.748], [5.512, 3.273, 8.511], [0.095, 1.511, 8.344], [9.624, 6.212, 10.725], [7.784, 7.066, 12.319], [1.749, 6.152, 11.132], [0.035, 6.958, 12.955], [6.562, 4.777, 5.987], [5.305, 0.139, 11.14], [6.85, 2.1, 12.039], [8.409, 10.274, 9.367], [9.449, 0.382, 8.246], [4.343, 6.039, 6.311], [8.344, 2.953, 5.509], [6.215, 1.443, 10.747], [5.448, 2.664, 9.984], [5.38, 7.97, 12.98], [0.892, 5.282, 7.182], [4.426, 1.811, 6.269], [4.299, 2.592, 7.692], [5.72, 2.302, 5.421], [7.444, 1.731, 24.214], [0.361, 2.675, 20.556], [2.191, 0.588, 24.633], [0.574, 7.934, 20.458], [3.944, 1.738, 24.213], [2.61, 6.954, 20.229], [9.187, 10.494, 19.378], [2.188, 5.842, 24.641], [0.441, 2.991, 22.634], [9.191, 8.281, 24.582], [4.564, 5.225, 19.162], [3.23, 10.392, 16.888], [3.666, 2.195, 20.612], [5.696, 0.588, 24.636], [0.892, 6.469, 15.508], [8.403, 3.514, 18.637], [3.134, 2.724, 18.744], [7.595, 2.714, 20.401], [1.166, 1.709, 16.686], [0.439, 5.517, 22.826], [3.939, 6.992, 24.211], [2.142, 1.074, 18.22], [9.192, 9.649, 23.104], [9.3, 5.288, 19.121], [7.489, 7.9, 20.546], [9.232, 6.856, 20.51], [10.004, 2.676, 17.078], [0.148, 9.025, 18.797], [9.189, 5.84, 24.644], [0.44, 1.734, 24.214], [5.693, 9.652, 23.108], [5.648, 1.798, 20.366], [5.691, 5.844, 24.64], [2.09, 9.283, 21.022], [2.401, 8.078, 17.168], [0.658, 6.43, 18.954], [7.444, 0.266, 22.816], [5.691, 3.03, 24.588], [9.192, 3.026, 24.596], [2.19, 9.655, 23.104], [2.188, 8.283, 24.577], [0.44, 8.243, 22.624], [7.442, 6.988, 24.213], [0.44, 0.27, 22.818], [9.191, 4.398, 23.121], [7.451, 2.989, 22.635], [5.687, 8.284, 24.583], [3.84, 0.147, 19.548], [3.942, 8.244, 22.625], [0.476, 3.95, 18.905], [2.368, 5.134, 19.202], [9.289, 6.148, 17.223], [7.562, 1.127, 19.133], [5.88, 0.046, 19.059], [9.219, 9.31, 21.006], [7.446, 8.238, 22.626], [3.94, 5.516, 22.828], [1.876, 1.36, 20.64], [3.945, 0.27, 22.82], [5.691, 4.404, 23.118], [2.193, 3.029, 24.588], [8.744, 0.895, 16.825], [7.534, 9.119, 18.997], [9.196, 1.521, 20.906], [0.439, 6.99, 24.21], [0.11, 1.362, 18.842], [3.836, 8.549, 20.434], [9.19, 0.583, 24.634], [8.612, 7.301, 14.852], [7.443, 5.516, 22.827], [2.188, 4.402, 23.117], [3.943, 2.991, 22.631], [7.094, 1.356, 14.934], [3.643, 8.923, 16.881], [5.492, 6.925, 20.765], [7.113, 5.99, 19.342], [4.144, 5.454, 14.471], [8.947, 8.766, 14.912], [7.684, 9.505, 15.521], [9.201, 4.156, 20.985], [7.44, 0.492, 16.107], [4.626, 8.66, 18.076], [9.174, 1.433, 12.94], [7.82, 2.825, 13.635], [0.424, 7.553, 17.112], [10.095, 9.019, 15.893], [4.17, 8.524, 15.435], [6.244, 0.313, 17.033], [2.258, 3.98, 20.962], [6.039, 4.384, 20.931], [2.433, 4.914, 15.503], [0.487, 4.15, 16.115], [2.807, 5.242, 17.351], [5.752, 9.398, 20.886], [8.723, 3.477, 15.55], [9.002, 4.874, 13.19], [5.745, 5.59, 19.995], [9.56, 5.323, 15.275]]}, "structure_after_r2SCAN": {"cell_angstrom": [10.5, 10.5, 30.0], "elements": "O O O O O Si Si O Si Si Si Si O O O O O O Si O O O Si O Si Si O Si Si O O O O O O Si O O O O Si O O O O Si Si Si O O O Si Si Si O O O O O O O Si O O O Si O O Si Si O O Hf Hf O Hf Hf O Hf O O O O O Hf O O O O Hf O O Hf Hf Hf Hf Hf O Hf O O Hf Hf O O O O O O O O Hf O O Hf O Hf O O O O O Hf O O Hf O O O O O Hf O O O O Hf O Hf O O O Hf O O P O O O P O O P O O Zr Zr O O O O O Zr O O O O O P Zr", "tags": "11100010101011010011110001001100010111001110101101010011110111000111000021212112221112111112212111112221211122222222222121111112212221112112122211111111111111111111111111", "positions_angstrom": [[7.182, 0.797, 9.491], [1.098, 8.024, 9.676], [9.362, 9.147, 13.362], [3.056, 2.138, 5.479], [9.836, 2.84, 7.771], [6.588, 8.017, 8.728], [9.199, 6.138, 12.229], [6.633, 6.939, 7.524], [2.711, 8.256, 9.477], [5.746, 5.693, 7.036], [5.072, 4.559, 13.074], [9.728, 3.36, 6.217], [8.916, 9.985, 10.864], [2.827, 2.939, 14.517], [7.892, 8.933, 8.573], [2.925, 0.683, 10.952], [4.562, 0.267, 6.646], [6.863, 2.815, 7.711], [6.282, 6.954, 11.776], [1.506, 2.478, 12.136], [6.304, 3.818, 13.76], [6.343, 7.459, 10.236], [1.737, 2.535, 6.312], [1.404, 1.349, 7.388], [3.181, 6.99, 6.891], [0.607, 6.506, 10.021], [0.522, 5.616, 8.72], [4.098, 9.515, 7.512], [9.626, -0.103, 12.278], [3.76, 9.738, 13.111], [2.936, 9.624, 8.664], [5.341, 8.984, 8.402], [10.031, 4.957, 6.342], [0.71, -0.086, 11.927], [1.696, 6.51, 6.49], [1.421, 1.17, 11.193], [3.535, 8.571, 10.844], [2.722, 7.35, 13.315], [3.284, 7.019, 8.526], [5.412, 4.876, 8.397], [3.914, 10.041, 11.507], [0.607, 1.628, 9.875], [5.629, 5.493, 11.851], [1.871, 3.975, 7.081], [3.979, 3.599, 12.28], [6.883, 3.196, 6.117], [1.644, 6.326, 12.685], [2.563, 3.312, 12.986], [3.531, 8.483, 6.39], [1.759, 4.794, 13.258], [0.426, 2.668, 5.356], [4.068, 8.234, 13.651], [5.512, 3.273, 8.511], [0.095, 1.511, 8.344], [9.653, 6.244, 10.68], [7.819, 6.949, 12.291], [1.776, 6.09, 11.089], [0.076, 6.719, 12.986], [6.562, 4.777, 5.987], [5.368, 0.141, 11.179], [7.098, 2.047, 11.847], [8.397, 10.271, 9.328], [9.449, 0.382, 8.246], [4.343, 6.039, 6.311], [8.344, 2.953, 5.509], [6.258, 1.413, 10.667], [5.451, 2.648, 9.981], [5.43, 7.828, 12.871], [0.892, 5.282, 7.182], [4.426, 1.811, 6.269], [4.299, 2.592, 7.692], [5.72, 2.302, 5.421], [7.814, 1.475, 23.961], [0.701, 2.472, 20.298], [2.561, 0.332, 24.38], [0.933, 7.727, 20.223], [4.313, 1.482, 23.96], [2.955, 6.731, 20.008], [9.53, 10.296, 19.172], [2.558, 5.585, 24.388], [0.81, 2.735, 22.382], [9.561, 8.025, 24.329], [4.917, 4.98, 18.94], [3.528, 10.195, 16.71], [4.0, 1.967, 20.331], [6.066, 0.332, 24.383], [1.134, 6.337, 15.355], [8.798, 3.298, 18.389], [3.456, 2.564, 18.48], [7.954, 2.502, 20.157], [1.414, 1.52, 16.409], [0.808, 5.261, 22.573], [4.308, 6.735, 23.958], [2.423, 0.939, 17.926], [9.561, 9.393, 22.851], [9.67, 5.095, 18.89], [7.835, 7.679, 20.285], [9.578, 6.643, 20.275], [10.213, 2.471, 16.803], [0.483, 8.859, 18.594], [9.558, 5.583, 24.391], [0.81, 1.478, 23.961], [6.062, 9.396, 22.855], [6.009, 1.612, 20.143], [6.06, 5.588, 24.387], [2.461, 9.059, 20.767], [2.624, 7.928, 17.054], [0.992, 6.252, 18.725], [7.813, 0.01, 22.563], [6.06, 2.774, 24.335], [9.562, 2.77, 24.343], [2.56, 9.399, 22.852], [2.558, 8.026, 24.324], [0.81, 7.987, 22.371], [7.811, 6.732, 23.96], [0.81, 0.014, 22.565], [9.56, 4.142, 22.868], [7.82, 2.733, 22.382], [6.057, 8.028, 24.33], [4.206, 0.004, 19.344], [4.312, 7.987, 22.372], [0.852, 3.788, 18.706], [2.712, 4.922, 18.968], [9.564, 5.997, 17.039], [7.918, 0.935, 18.89], [6.224, -0.128, 18.873], [9.569, 9.079, 20.775], [7.816, 7.982, 22.373], [4.31, 5.26, 22.575], [2.189, 1.14, 20.313], [4.314, 0.013, 22.567], [6.061, 4.148, 22.865], [2.563, 2.773, 24.335], [8.923, 0.77, 16.492], [7.894, 8.923, 18.76], [9.547, 1.3, 20.683], [0.809, 6.734, 23.957], [0.379, 1.206, 18.56], [4.192, 8.31, 20.166], [9.56, 0.327, 24.381], [8.703, 7.129, 14.762], [7.813, 5.259, 22.574], [2.558, 4.146, 22.864], [4.313, 2.735, 22.378], [7.129, 1.261, 14.756], [3.886, 8.716, 16.744], [5.853, 6.695, 20.516], [7.46, 5.771, 19.07], [4.264, 5.358, 14.238], [9.061, 8.589, 14.769], [7.793, 9.381, 15.283], [9.549, 3.936, 20.742], [7.579, 0.368, 15.866], [4.875, 8.424, 17.926], [9.301, 1.261, 13.016], [7.941, 2.742, 13.497], [0.646, 7.417, 16.932], [10.206, 8.851, 15.75], [4.381, 8.291, 15.314], [6.446, 0.162, 16.866], [2.618, 3.744, 20.734], [6.435, 4.172, 20.679], [2.652, 4.764, 15.35], [0.7, 3.997, 15.937], [3.168, 5.136, 17.145], [6.112, 9.162, 20.647], [8.914, 3.39, 15.364], [9.045, 4.714, 13.03], [6.11, 5.367, 19.739], [9.792, 5.198, 15.073]]}, "run_times": ["melt and quench of 2 cells with the learned potential PET-MAD, 64 runs (170 atoms): 2,089 to 5,265 s each on 4 vCPUs (AMD EPYC, Intel Xeon).", "r²SCAN relaxation, 128 runs (170 atoms): 126 to 1,198 s each on 16 vCPUs (AMD EPYC, Intel Xeon).", "HSE06 single point, 4 runs (170 atoms): 763 to 935 s each on 16 vCPUs (Intel Xeon)."]}